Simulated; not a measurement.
{"formula": "BaBiAlSe4", "space_group": "P2_1/m", "property": "relaxed structure and formation energy", "method": {"name": "r²SCAN+rVV10", "program": "dft"}, "notes": ["A learned potential took the relaxation's first steps, and DFT finished it. No distortion of lower symmetry was looked for, except any that an order of spins or orbitals brings, so the crystal may be unstable against one.", "The values with spin–orbit coupling rest on a further run, with no atom moved. All the others leave it out. In our tests on four compounds of Pb, formation energies lay 0.12 eV per atom below measured enthalpies on average without the coupling, and 0.03 below with it.", "The hull is built from a list of measured and predicted phases of these elements, in the same method. Most of those were relaxed by a learned potential and then loosely by DFT, which in a few left the potential's cell as it was.", "Without spin–orbit coupling, which lowers free atoms of Tl, Pb, Bi and Po, the cohesive energy is too high.", "A label such as Se1 counts that element's sites, in the structure's order.", "The formation energy is relative to bcc Ba, rhombohedral Bi, fcc Al and trigonal Se.", "Our list of phases has no other structure of this formula, so none was compared.", "Without spin–orbit coupling, the gap in r²SCAN+rVV10 of a compound of Pb, Bi or Po can be far wider than the real one, as it is in PbTe and Bi₂Te₃.", "With spin–orbit coupling a gap in r²SCAN+rVV10 is usually too narrow, so it needn't be nearer the real one than the gap without."], "structure": {"cell": {"a": 6.877, "b": 7.056, "c": 8.725, "beta": 107.96}, "sites": [["Ba", "2e", 0.2444, 0.25, 0.4411], ["Bi", "2e", 0.2685, 0.25, 0.9635], ["Al", "2e", 0.726, 0.25, 0.8174], ["Se", "2e", 0.9239, 0.25, 0.6409], ["Se", "2e", 0.9371, 0.25, 0.0878], ["Se", "4f", 0.5052, 0.0086, 0.2297]], "relaxed_in": "r²SCAN+rVV10", "before_relaxation": {"source": "a calculated one from the Alexandria database", "space_group": "P2_1/m", "cell": {"a": 7.01, "b": 7.183, "c": 8.817, "beta": 107.63}, "sites": [["Ba", "2e", 0.2451, 0.25, 0.4407], ["Bi", "2e", 0.2674, 0.25, 0.9612], ["Al", "2e", 0.7299, 0.25, 0.8195], ["Se", "2e", 0.9322, 0.25, 0.6464], ["Se", "2e", 0.942, 0.25, 0.0874], ["Se", "4f", 0.4993, 0.0065, 0.2284]]}}, "values": {"formation_energy_eV_per_atom": -1.204, "energy_above_hull_meV_per_atom": 75, "cohesive_energy_eV_per_atom": 3.96, "band_gap_eV": 1.67, "gap_is_direct": false, "least_direct_gap_eV": 1.87, "density_g_per_cm3": 5.68, "volume_Å3_per_atom": 28.77, "magnetic_order": "none", "formation_energy_with_spin_orbit_eV_per_atom": -1.163, "band_gap_with_spin_orbit_eV": 1.28, "least_direct_gap_with_spin_orbit_eV": 1.43, "dimensions_of_bonding": 3, "is_polar": false, "nearest_neighbours_Å": {"Al–Se": 2.35, "Bi–Se": 2.81, "Ba–Se": 3.15}, "neighbours": {"Ba": "8 Se at 3.15 to 3.71 Å [1 more Se at 4.46 Å]", "Bi": "6 Se at 2.81 to 3.20 Å [BiSe₆ trigonal prism; 2 more Se at 3.78 Å]", "Al": "4 Se (1 at 2.35, 1 at 2.36 and 2 at 2.37 Å) [AlSe₄ tetrahedron, angles 101 to 112°]", "Se1": "1 Al at 2.35 Å, 1 Bi at 3.07 Å and 3 Ba (1 at 3.20 and 2 at 3.71 Å)", "Se2": "1 Al at 2.36 Å, 1 Bi at 2.81 Å (Al–Se–Bi 86°) and 1 Ba at 3.15 Å", "Se3": "1 Al at 2.37 Å, 2 Bi at 2.94 and 3.20 Å and 2 Ba at 3.39 and 3.40 Å"}, "shortest_distances_of_other_pairs_Å": {"Bi–Al": 3.55, "Ba–Al": 3.88}, "lowest_mixture_of_other_formulas": [{"formula": "BaAl2Se4", "space_group": "Cccm", "share_of_atoms": 0.5, "formation_energy_eV_per_atom": -1.517, "structure_is_from": "the Materials Project"}, {"formula": "BaBi2Se4", "space_group": "P-6", "share_of_atoms": 0.5, "formation_energy_eV_per_atom": -1.04, "structure_is_by_analogy": true}], "energy_above_that_mixture_meV_per_atom": 75}, "notes_on_the_results": {"notes": ["Through its 8 Se, Ba shares faces with 2 Bi, edges with 4 Ba and 3 Al, and corners with 2 Ba, 6 Bi and 2 Al. Through its 6 Se, Bi shares faces with 2 Ba, edges with 2 Bi and 2 Al, and corners with 6 Ba and 2 Al. Through its 4 Se, Al shares edges with 3 Ba and 2 Bi, and corners with 2 Ba and 2 Bi.", "No moments survive from a start with parallel spins.", "The band gap is indirect, from Γ to a point near k = (0, 0.34, 0.5). The least direct gap lies at the zone-boundary point k = (0.5, 0, −0.5). Here k is in the reciprocal axes of the conventional cell."], "on_the_method": {"known_error": "On compounds with a large volume per atom in our tests, it missed measured formation enthalpies by 0.06 eV per atom and volumes by 1.7% on average. Its competing phases and elements may have used any of our builds. Put on one zero, their energies agreed within 0.13 meV per atom in nine of ten, but about one magnetic run in fifty ended in another state."}}, "run_times": {"relaxation_and_ground_state": ["The learned potential PET-MAD, first guess at the structure, which DFT may not use (14 atoms): 14 s on 4 vCPUs (AMD EPYC).", "r²SCAN+rVV10 single point, 2 runs (14 atoms): 11 s (3×3×3 k-mesh) and 22 s (24 k-points, spin-polarised) on 4 vCPUs (AMD EPYC).", "r²SCAN+rVV10 single point (14 atoms, 96 k-points): 12 s on 16 vCPUs (AMD EPYC).", "r²SCAN+rVV10 relaxation (14 atoms, 24 k-points, 8 steps): 15 s on 16 vCPUs (AMD EPYC).", "r²SCAN+rVV10 single point with band energies, 2 runs (14 atoms, 24 k-points): 11 s (bands at 44 k-points) and 20 s (bands at 76 k-points) on 16 vCPUs (AMD EPYC).", "r²SCAN+rVV10+SOC single point with band energies, 2 runs (14 atoms, 3×3×3 k-mesh): 27 s (with a search for the band edges over many further k-points) and 33 s (bands at 14 k-points) on 16 vCPUs.", "Together these used 35 vCPU-minutes."]}}